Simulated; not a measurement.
{"formula": "Li4PtRuO6", "space_group": "C2", "property": "refractive index and optical absorption", "method": {"name": "r²SCAN by independent particles, moved to HSE06's gap, without excitons, local fields, phonons or spin–orbit coupling", "program": "dft", "known_error": "We have no test on magnets, and in our tests on 54 other crystals with direct gaps over 1.2 eV, it missed the refractive index measured below the gap by 3% on average."}, "notes": ["Spin–orbit coupling, which is left out, may change the gap and this spectrum.", "The onsets share the error of HSE06's gap. In our one test on a magnet of a 4d or 5d metal HSE06's gap was about 2 eV wider than the measured one, and in 44 magnetic insulators of 3d metals it missed by 0.7 eV on average.", "The remaining notes are on the crystal's structure and ground state.", "The magnetic orders were compared without spin–orbit coupling, which is strong on Ru, and can change which is lowest.", "r²SCAN can choose the wrong magnetic order, or give one to a crystal that really has none."], "caution": "Some of these results are doubtful; see the notes after them.", "values": {"refractive_index_at_long_wavelengths": 2.31, "electronic_permittivity": 5.36, "refractive_index_at_589_nm": 2.52, "refractive_index_at_589_nm_by_polarisation": {"perpendicular to the ab plane": 2.24, "along a": 2.41, "along b": 2.88}, "birefringence_at_long_wavelengths": 0.241, "birefringence_at_589_nm": 0.642, "abbe_number": null, "onset_of_direct_absorption_at_1_per_μm_eV": 2.01, "onset_above_band_gap_eV": 0.1, "onset_of_direct_absorption_at_10_per_μm_eV": 2.22, "direct_absorption_at_589_nm_per_μm": 3.2, "efficiency_of_an_ideal_solar_cell_0.5_μm_thick_by_direct_absorption_percent": 13.6}, "structure": {"cell": {"a": 5.178, "b": 8.81, "c": 5.112, "beta": 110.05}, "sites": [["Li", "2a", 0, 0, 0], ["Li", "2a", 0, 0.3188, 0], ["Li", "2a", 0, 0.6594, 0], ["Li", "2b", 0, 0.1573, 0.5], ["Pt", "2b", 0, 0.8242, 0.5], ["Ru", "2b", 0, 0.4924, 0.5], ["O", "4c", 0.2363, 0.6566, 0.7418], ["O", "4c", 0.2495, 0.4868, 0.2675], ["O", "4c", 0.2497, 0.8347, 0.2688]], "relaxed_in": "r²SCAN", "starting_structure": "a calculated one from the Open Quantum Materials Database"}, "ground_state": {"method": "r²SCAN", "program": "dft", "energy_above_hull_meV_per_atom": 42, "magnetic_order": "antiferromagnetic", "kind_of_order_is_decided_in_this_method": false}, "notes_on_the_results": {"notes": ["Every transition is moved up by 1.52 eV, which makes the least direct gap 2.01 eV, as in HSE06. The band gap in HSE06 is 1.92 eV, and without phonons nothing is absorbed between the two.", "The transition across r²SCAN's least direct gap is forbidden or nearly so: its Kane energy 2|p|²/m is under 0.01 eV. No transition at that point up to 3.0 eV higher has a mean Kane energy of 1 eV.", "Some polarisation reaches 1 per μm at 2.01 eV, and each has done so by 2.84 eV. But they don't all reach it at once until 3.16 eV.", "Up to 9 eV, the mean ε₂, smoothed by 0.1 eV, has 5 peaks, of which the lowest in energy and the most prominent are 1.8 at 2.3 eV, 4.2 at 3.6 eV, 4.0 at 5.1 eV and 8.2 at 7.4 eV.", "Light of 589 nm lies above the direct gap, so the index there is the real part of a complex one, which we haven't tested and which can change fast with the wavelength. The mean index doesn't rise from 656 nm to 486, where it is 2.50 and 2.35, so it has no Abbe number.", "Sunlight (AM1.5G) offers 16.6 mA/cm² above the band gap of 1.92 eV, of which a film 500 nm thick on a mirror, with no reflection at its front, absorbs 9.2 by direct transitions. With only the radiative loss of a perfect absorber with that gap, a film's efficiency would be 13.6%. That is as uncertain as the absorption near the edge.", "The shift exceeds the gap that it corrects, so the strength of the absorption near the edge is uncertain. Where that absorption is strong, the index is uncertain too, even at long wavelengths. In a magnet one shift for all transitions is crude, and those within an ion's own shell, which colour many such crystals, are missing. If p, d or f levels of Pt form a band edge, spin–orbit coupling mixes them, which can brighten a weak or forbidden transition, though not one that parity forbids, and can shrink the spread between polarisations.", "HSE06 can hold up moments and open a false gap in a compound of a 4d or 5d metal that is really a metal, as many ruthenates and molybdates are.", "The remaining notes are on the crystal's structure and ground state.", "The magnetic order is undecided, since the lowest states are too close to rank with confidence.", "The gap depends on the order: in r²SCAN and on the same k-points, another state, with a net moment of 2.0 μB per formula unit, has a gap that is 0.11 eV narrower.", "Without a U, the gap in r²SCAN of a compound with moments on an open d shell can be several times too narrow."]}, "run_times": {"this_property": ["HSE06 single point with band energies (24 atoms, 32 k-points, bands at 4 k-points, spin-polarised): 68 s on 16 vCPUs (Intel Xeon).", "r²SCAN single point with independent-particle optics (24 atoms, 196 k-points, 98-point k-mesh for the optics, 158 bands, k·p interpolation between the k-points, spin-polarised): 3.6 min on 16 vCPUs (Intel Xeon).", "r²SCAN single point with independent-particle optics (24 atoms, 196 k-points, 1 k-point for the optics, 47 empty bands, spin-polarised): 2.2 min on 16 vCPUs (Intel Xeon).", "Together these used 1.9 vCPU-hours."]}}